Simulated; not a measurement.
{"formula": "HfRhCuSn", "space_group": "F-43m", "property": "surface energy and work function", "of": {"face": "(1 0 0)", "termination": "half a plane of RhCu, with HfSn at 1.60 Å beneath it as cut"}, "method": {"name": "r²SCAN on a slab", "program": "dft", "known_error": "In our r²SCAN tests, work functions were 0.2 eV too low on average and up to 0.7 (37 faces of 16 crystals), and five elements' mean surface energies within 21% of measurement; compounds' are untested."}, "notes": ["The surface stress is rough: in our test on one face of a metal, it went from 0.8 to 1.9 N/m with the mesh and the thickness.", "The cut leaves half of one plane on each side, and a face that ends in a whole plane can have very different values.", "The cut breaks 19.5 Rh–Cu (3.21 Å), 9.7 Cu–Sn (2.78 Å), 9.7 Hf–Cu (2.78 Å), 9.7 Hf–Rh (2.78 Å), 9.7 Hf–Sn (3.21 Å) and 9.7 Rh–Sn (2.78 Å) bonds per nm², for the two new faces together.", "The slab is bare and stoichiometric. A learned potential (PET-OMat) chose its cut and starting positions, from which r²SCAN relaxed it. A reconstruction may have been missed, and no other thickness was tried.", "The values leave out spin–orbit coupling."], "structure": {"cell": {"a": 6.412}, "sites": [["Hf", "4a", 0, 0, 0], ["Rh", "4c", 0.25, 0.25, 0.25], ["Cu", "4d", 0.75, 0.75, 0.75], ["Sn", "4b", 0.5, 0.5, 0.5]], "relaxed_in": "r²SCAN", "starting_structure": "a calculated one from the Open Quantum Materials Database", "slab": {"atoms": 40, "thickness_A": 16.0, "surface_cell": {"a": 6.41, "b": 6.41, "gamma": 90.0}}}, "values": {"surface_energy_J_per_m2": 1.84, "work_function_eV": 4.22, "tensile_surface_stress_averaged_over_directions_N_per_m": 1.8, "outer_atoms_move_out_from_slab_middle_A": {"Cu": -0.27, "Rh": -0.36}}, "ground_state": {"method": "r²SCAN", "program": "dft", "energy_above_hull_meV_per_atom": 53, "magnetic_order": "none"}, "notes_on_the_results": {"notes": ["Another cut of this face gives 1.81 J/m², as the mean of its two sides."]}, "run_times": {"this_property": ["The learned potential PET-OMat, first guess at the structure, which DFT may not use (4 atoms): 7 s on 4 vCPUs (AMD EPYC).", "The learned potential PET-OMat, screening and relaxations of candidate slabs, 3 runs (at most 112 atoms): from 29 s (1 face) to 87 s (8 faces) on 16 vCPUs (AMD EPYC), summing to 2.7 min.", "r²SCAN relaxation in a fixed cell, 5 runs (cell with vacuum): from 26 s (16 atoms, 64 k-points, 5 steps) to 2.5 min (32 atoms, 40 k-points, 7 steps) on 16 vCPUs, summing to 6.7 min.", "r²SCAN single point, 4 runs (cell with vacuum): from 59 s (32 atoms, 84 k-points) to 91 s (40 atoms, 81 k-points) on 16 vCPUs, summing to 4.9 min.", "r²SCAN single point, 6 runs: from 56 s (4 atoms, 2,592 k-points) to 3.2 min (4 atoms, 3,132 k-points) on 4 vCPUs (Intel Xeon), summing to 13 min.", "Together these used 4.6 vCPU-hours.", "These runs were for 5 cuts of its faces together."]}}